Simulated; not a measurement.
{"formula": "Y3Ag4InS8", "space_group": "R-3m", "property": "orbital make-up of the electronic states", "method": {"name": "r²SCAN+rVV10, with Löwdin's projections of the states", "program": "our DFT code", "known_error": "In our tests on 61 crystals, our DFT code and VASP agreed within 0.05 eV on a centre and 1 point on a share nine times in ten, but another choice of orbitals often changes a share by 10 to 60% of itself, and typically moves a centre by 0.1 eV, or by 0.3 for an early metal's d and 0.7 for a metal's p."}, "notes": ["Our DFT code projects the states on free atoms' orbitals, made orthogonal by Löwdin's method, and our own script averages over energy, so counts and shares are approximate.", "A shell's centre is the mean energy of the middle 80% of its filled states, over all its element's atoms, and its marks are the means around their 10% and 90% points. Its count includes its share of the bonds, so a formally empty shell has one too.", "Energies are from the valence-band top, and states are counted down to −12 eV, or −17 for Y 4d, In 5s, In 5p and S 3p. A shell may have gaps between its marks, so its centre is a mean and needn't be a level. Weight in a distant band can pull a mark far out, and the centre too.", "The shares of the highest filled and the lowest empty state are means over any states that are degenerate with them. Those within 0.3 eV can differ, since a flatter band nearby can outweigh that state.", "The rest of the states lies in shells that aren't named, such as most elements' outer s, or in no orbital, as between the atoms. Most metals' empty p shells aren't projected on, so their neighbours' counts and shares take in part of that weight.", "The d shell of Y is wide enough to take in part of the neighbours' states, so its weight in the filled states can be too high.", "These states are calculated without spin–orbit coupling, which would split In 5p.", "The remaining notes are on the crystal's structure and ground state.", "r²SCAN+rVV10 puts Cu's and Ag's filled d levels too high, so such a compound's gap is typically 0.6 to 1.1 eV too narrow, and can close."], "values": {"filled_shells": {"Ag 4d": {"electrons_per_atom": 9.9, "centre_eV": -2.91, "lower_mark_eV": -4.0, "upper_mark_eV": -1.1}, "Y 4d": {"electrons_per_atom": 1.8, "centre_eV": null, "lower_mark_eV": null, "upper_mark_eV": -1.0}, "In 5s": {"electrons_per_atom": 1.0, "centre_eV": -6.15, "lower_mark_eV": -12.9, "upper_mark_eV": -2.3}, "In 5p": {"electrons_per_atom": 1.5, "centre_eV": null, "lower_mark_eV": null, "upper_mark_eV": -1.6}, "S 3p": {"electrons_per_atom": 4.8, "centre_eV": -2.7, "lower_mark_eV": -4.5, "upper_mark_eV": -0.6}}, "shares_within_0.3_eV_of_the_valence_band_top_percent": {"S 3p": 66, "Ag 4d": 27, "Y 4d": 3, "the rest": 3}, "shares_within_0.3_eV_of_the_conduction_band_bottom_percent": {"In 5s": 35, "S 3p": 16, "Y 4d": 11, "Ag 4d": 5, "In 5p": 1, "the rest": 32}, "shares_of_the_highest_filled_state_percent": {"S 3p": 69, "Ag 4d": 27, "Y 4d": 1, "In 5s": 1, "the rest": 3}, "shares_of_the_lowest_empty_state_percent": {"In 5s": 33, "S 3p": 13, "Y 4d": 10, "Ag 4d": 8, "the rest": 35}}, "structure": {"cell": {"a": 7.877, "c": 18.574}, "sites": [["Ag", "3a", 0, 0, 0], ["Ag", "9e", 0.5, 0, 0], ["Y", "9d", 0.5, 0, 0.5], ["In", "3b", 0, 0, 0.5], ["S", "6c", 0, 0, 0.2466], ["S", "18h", 0.1629, 0.8371, 0.5807]], "relaxed_in": "r²SCAN+rVV10", "starting_structure": "a calculated one from the Alexandria database"}, "ground_state": {"method": "r²SCAN+rVV10", "program": "our DFT code", "energy_above_hull_meV_per_atom": 43, "magnetic_order": "none"}, "notes_on_the_results": {"notes": ["Part of Y 4d lies far down, among the s bands, which pull its lower mark down to −12.3 eV, and can pull its centre too, which comes out at −4.03 eV, so neither is given as a value.", "Part of In 5p lies far down, among the s bands, which pull its lower mark down to −12.6 eV, and can pull its centre too, which comes out at −6.68 eV, so neither is given as a value.", "The remaining notes are on the crystal's structure and ground state.", "The crystal's relaxation began in space group C2/m with 16 atoms in the primitive cell, and ended within 0.03 Å of the higher symmetry of space group R-3m."]}, "run_times": {"this_property": ["Our DFT code, r²SCAN+rVV10 single point with density of states (16 atoms, 5×5×5 k-mesh, 9×9×9 k-mesh for the density of states): 54 s on 16 vCPUs (AMD EPYC)."]}}